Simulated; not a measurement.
{"formula": "Cu", "space_group": "Fm-3m", "property": "plasma frequency and Fermi velocity", "method": {"name": "r²SCAN", "program": "The DFT code and BoltzTraP2 26.3.1", "known_error": "In our tests on 28 metals, its plasma frequencies missed the measured ones by 13% in the median and were mostly too high, most of all in the magnets Fe and FeSn, at 1.7 and 2.6 times the measured."}, "notes": ["BoltzTraP2 interpolated the bands from 511 irreducible k-points. The sums over the Fermi surface are at 300 K, without spin–orbit coupling. The plasma frequency is Drude's, unscreened. All electrons are taken to have one mean free path λ, which isn't calculated. Correlations that make electrons heavier are left out."], "caution": "The crystal's structure or ground state is in some doubt; see the notes after the results.", "values": {"plasma_frequency_eV": 9.25, "rms_fermi_velocity_1e5_m_per_s": 11.5, "resistivity_times_mean_free_path_1e-16_ohm_m2": 6.59}, "measured": ["The measured plasma energy is 8.8 eV, by fitting optical data (quoted by Prandini et al., arXiv:1906.06942, 2019).", "Measured: plasma energy 9.3 eV (bulk, Drude parameter).", "Measured: plasma energy 9.04 eV (unscreened Drude value).", "Measured: plasma energy 8.8 eV (Drude fit to optical data)."], "structure": {"cell": {"a": 3.577}, "sites": [["Cu", "4a", 0, 0, 0]], "relaxed_in": "r²SCAN", "starting_structure": "a measured one from the Crystallography Open Database"}, "ground_state": {"method": "r²SCAN", "program": "dft", "energy_above_hull_meV_per_atom": 0, "magnetic_order": "none"}, "notes_on_the_results": {"notes": ["The remaining notes are on the crystal's structure and ground state.", "Learned potentials relaxed some other structures of this formula and put them higher, and DFT didn't calculate them, so one may still be lower."]}, "run_times": {"this_property": ["r²SCAN single point with band energies, 3 runs (1 atom, 16×16×16 k-mesh): from 2 s (bands at 195 k-points) to 2 s (bands at 320 k-points) on 4 vCPUs (AMD EPYC), summing to 6 s.", "BoltzTraP2, band interpolation and Boltzmann transport, 2 runs (1 atom, 1 band): 6 s (195 irreducible k-points) and 7 s (511 irreducible k-points) on 4 vCPUs (Intel Xeon).", "Together these used 76 vCPU-seconds."]}}